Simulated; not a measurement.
{"formula": "Ca5LaIn4", "space_group": "P4/mmm", "property": "plasma frequency and Fermi velocity", "method": {"name": "r²SCAN", "program": "The DFT code and BoltzTraP2 26.3.1", "known_error": "In our tests on 28 metals, its plasma frequencies missed the measured ones by 13% in the median and were mostly too high, most of all in the magnets Fe and FeSn, at 1.7 and 2.6 times the measured."}, "notes": ["BoltzTraP2 interpolated the bands from 648 irreducible k-points. The sums over the Fermi surface are at 300 K, without spin–orbit coupling. The plasma frequency is Drude's, unscreened. All electrons are taken to have one mean free path λ, which isn't calculated. Correlations that make electrons heavier are left out.", "These are the figures of the magnetic order that is given, and can change much with that order."], "caution": "The crystal's structure or ground state is in some doubt; see the notes after the results.", "structure": {"cell": {"a": 3.765, "c": 21.775}, "sites": [["Ca", "1a", 0, 0, 0], ["Ca", "2g", 0, 0, 0.1823], ["Ca", "2g", 0, 0, 0.3637], ["La", "1d", 0.5, 0.5, 0.5], ["In", "2h", 0.5, 0.5, 0.0916], ["In", "2h", 0.5, 0.5, 0.2748]], "relaxed_in": "r²SCAN", "starting_structure": "a calculated one from the Alexandria database"}, "values": {"plasma_frequency_eV": 3.95, "rms_fermi_velocity_1e5_m_per_s": 5.09, "resistivity_times_mean_free_path_1e-16_ohm_m2": 19.1, "lowest_plasma_frequency_eV": 1.64, "highest_plasma_frequency_eV": 4.69, "resistivity_times_mean_free_path_along_best_axis_1e-16_ohm_m2": 14.1, "resistivity_times_mean_free_path_along_worst_axis_1e-16_ohm_m2": 63.9}, "ground_state": {"method": "r²SCAN", "program": "dft", "energy_above_hull_meV_per_atom": 103, "magnetic_order": "antiferromagnetic", "kind_of_order_is_decided_in_this_method": false}, "notes_on_the_results": {"notes": ["The plasma frequency is 4.69 eV in the ab plane and 1.64 along c, with a root mean square of 3.95. On their own k-mesh, these sums have 0.71 states per eV and atom at the Fermi level.", "The resistivity times λ is 14.1 × 10⁻¹⁶ Ω m² in the ab plane and 63.9 along c, with a harmonic mean of 19.1.", "The remaining notes are on the crystal's structure and ground state.", "The magnetic order is undecided, since the lowest states are too close to rank with confidence. DFT often gives a metal weak moments that the real one lacks, so this one's may not be real."]}, "run_times": {"this_property": ["r²SCAN single point with band energies, 10 runs (20 atoms, 196 k-points, spin-polarised): from 41 s (bands at 28 k-points) to 4.6 min (bands at 320 k-points) on 16 vCPUs, summing to 26 min.", "BoltzTraP2, band interpolation and Boltzmann transport, 5 runs (20 atoms, 38 bands): from 7 s (28 irreducible k-points) to 17 s (273 irreducible k-points) on 4 vCPUs (AMD EPYC), summing to 60 s.", "Together these used 7.0 vCPU-hours."]}}